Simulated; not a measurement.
{"formula": "NiCoCr4S8", "space_group": "F-43m", "property": "infrared spectrum", "method": {"name": "r²SCAN+U (U = 2.3 eV on Co, 1 eV on Cr and 2.4 eV on Ni), from the harmonic vibrations at Γ and the Born charges, with those charges from Berry phases, and with the electronic permittivity in HSE06", "program": "dft", "known_error": "In our tests of r²SCAN on 200 measured infrared and Raman lines of 41 crystals, half of the frequencies were within 1.6% and nine in ten within 7%, soft ones worst, but no intensity was compared with a measurement; none of those tests was on a magnet or was in r²SCAN+U."}, "notes": ["By symmetry, the optical modes are 3A1 + 3E, seen in Raman spectra alone; 7T2, seen in both Raman and infrared spectra; and 3T1, seen in neither.", "Only a few kinds of bond are examined in naming a mode's motion, so it may also stretch others.", "The magnetic order has less symmetry than the atoms, and the modes are averaged over its domains, so any splitting that it causes is left out.", "The lines are at their harmonic, transverse frequencies. Stability away from Γ wasn't calculated. Intensities are areas, averaged over directions and for a mole of the formula as it's written. A relative one has the largest as 100, and is null where symmetry forbids the line. Only the main shares of the kinetic energy are given.", "The remaining notes are on the crystal's structure and ground state.", "r²SCAN's large moments can open a gap in a chalcogenide or pnictide of Fe, Co or Ni that is really a metal, as FeSe is, though a real gap may also be over twice as wide.", "r²SCAN can choose the wrong magnetic order, or give one to a crystal that really has none."], "caution": "The crystal's structure or ground state is in some doubt; see the notes after the results.", "values": {"infrared_active_lines": 7, "strongest_line_cm-1": 324, "its_intensity_km_per_mol": 2189, "total_intensity_km_per_mol": 3812, "highest_polar_longitudinal_frequency_cm-1": 398, "lines": [{"frequency_cm-1": 140, "symmetry": "T1", "relative_intensity": null, "raman_active": false, "kinetic_energy": "Cr 59%, S 41%"}, {"frequency_cm-1": 142, "symmetry": "T2", "relative_intensity": 2, "raman_active": true, "kinetic_energy": "Ni 41%, S 27%, Cr 25%"}, {"frequency_cm-1": 148, "symmetry": "T2", "relative_intensity": 0, "raman_active": true, "kinetic_energy": "Co 54%, Ni 24%, S 20%"}, {"frequency_cm-1": 209, "symmetry": "E", "relative_intensity": null, "raman_active": true, "kinetic_energy": "Cr 75%, S 25%"}, {"frequency_cm-1": 244, "symmetry": "T1", "relative_intensity": null, "raman_active": false, "kinetic_energy": "S 100%"}, {"frequency_cm-1": 252, "symmetry": "E", "relative_intensity": null, "raman_active": true, "kinetic_energy": "S 100%"}, {"frequency_cm-1": 262, "symmetry": "T2", "relative_intensity": 1, "raman_active": true, "kinetic_energy": "Cr 48%, S 21%, Ni 16%"}, {"frequency_cm-1": 294, "symmetry": "T2", "relative_intensity": 2, "raman_active": true, "kinetic_energy": "S 94%"}, {"frequency_cm-1": 303, "symmetry": "A1", "relative_intensity": null, "raman_active": true, "kinetic_energy": "Cr 72%, S 28%"}, {"frequency_cm-1": 303, "symmetry": "E", "relative_intensity": null, "raman_active": true, "kinetic_energy": "S 75%, Cr 25%"}, {"frequency_cm-1": 306, "symmetry": "T1", "relative_intensity": null, "raman_active": false, "kinetic_energy": "S 59%, Cr 41%"}, {"frequency_cm-1": 324, "symmetry": "T2", "relative_intensity": 100, "raman_active": true, "kinetic_energy": "Cr 53%, S 45%"}, {"frequency_cm-1": 348, "symmetry": "T2", "relative_intensity": 5, "raman_active": true, "kinetic_energy": "S 85%", "motion": "stretches Ni–S and Co–S"}, {"frequency_cm-1": 372, "symmetry": "A1", "relative_intensity": null, "raman_active": true, "kinetic_energy": "S 76%, Cr 24%"}, {"frequency_cm-1": 375, "symmetry": "T2", "relative_intensity": 63, "raman_active": true, "kinetic_energy": "S 65%, Cr 31%"}, {"frequency_cm-1": 383, "symmetry": "A1", "relative_intensity": null, "raman_active": true, "kinetic_energy": "S 97%", "motion": "stretches Co–S"}]}, "structure": {"cell": {"a": 9.884}, "sites": [["Ni", "4a", 0, 0, 0], ["Co", "4c", 0.25, 0.25, 0.25], ["Cr", "16e", 0.6251, 0.6251, 0.6251], ["S", "16e", 0.3828, 0.3828, 0.3828], ["S", "16e", 0.8676, 0.8676, 0.8676]], "relaxed_in": "r²SCAN", "starting_structure": "a calculated one from the Materials Project"}, "ground_state": {"method": "r²SCAN", "program": "dft", "energy_above_hull_meV_per_atom": 2, "magnetic_order": "ferrimagnetic"}, "notes_on_the_results": {"notes": ["In r²SCAN the gap is under 0.3 eV, so the crystal was relaxed again in r²SCAN+U, with a U of 2.3 eV on Co, 1 eV on Cr and 2.4 eV on Ni. These results are for that crystal, and the structure that is given is the one from which it began. The new cell is 3.0% larger, and its gap on the k-mesh is 0.87 eV. In our tests HSE06's electronic permittivity was 5% below the measured one in MnO, and 7 to 25% below PBEsol+U's in four oxides.", "The Born charges, as means over directions and each element's atoms, are 1.87 for Ni, 2.07 for Co, 2.37 for Cr and −1.68 for S. A line's dipole needn't follow from the mean Born charges, since their principal values run from 1.93 to 3.26 for Cr. A flat surface's strongest phonon polariton, at which the permittivity is −1, lies at 395 cm⁻¹, and most of its motion is that of lines of higher frequency than the one at 324 cm⁻¹.", "The remaining notes are on the crystal's structure and ground state.", "A distortion to a lower symmetry strains the crystal by up to 1.6% and shifts atoms by up to 0.08 Å, which is averaged out in the structure that is given."]}, "run_times": {"this_property": ["r²SCAN+U single point, 2 runs (28 atoms, 24 k-points, spin-polarised): 82 s to 1.8 min each on 4 vCPUs (Intel Xeon).", "r²SCAN+U single point, 2 runs (spin-polarised): 19 s (14 atoms, 144 k-points) and 79 s (28 atoms, 128 k-points) on 16 vCPUs (Intel Xeon).", "r²SCAN+U search for the lowest filling of the orbitals (28 atoms, 8 k-points, spin-polarised, light settings): 3.5 min on 4 vCPUs (Intel Xeon).", "r²SCAN+U relaxation, 2 runs (28 atoms, spin-polarised): 63 s (72 k-points, 2 steps) and 74 s (36 k-points, 8 steps) on 16 vCPUs (Intel Xeon).", "r²SCAN+U single point with band energies, 3 runs (14 atoms, 144 k-points, spin-polarised): from 18 s (bands at 15 k-points) to 26 s (bands at 96 k-points) on 16 vCPUs (Intel Xeon), summing to 65 s.", "r²SCAN+U finite-difference Γ-point phonons with their ground state (14 atoms, 108 k-points, spin-polarised): 12 min on 16 vCPUs (Intel Xeon).", "r²SCAN+U single point with Berry-phase polarisation, 34 runs (14 atoms, 6×6×6 k-mesh, spin-polarised): 23 to 95 s each on 16 vCPUs, summing to 30 min.", "HSE06 single point (14 atoms, 3×3×3 k-mesh, spin-polarised): 2.7 min on 16 vCPUs (Intel Xeon).", "HSE06 DFPT permittivity and Born charges with their ground state (14 atoms, 3×3×3 k-mesh, further k-points of its own for the field's response, spin-polarised): 15 min on 32 vCPUs (Intel Xeon).", "Together these used 22 vCPU-hours."]}}